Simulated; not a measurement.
{"fragment": "F", "formula": "F", "covered_by": "F*, 10 in the cell, or 9.8 a nm²", "face": "Ru(0001)", "about": "Part of a network of reactions for the thermal atomic layer deposition of Ru on itself. The slab was cut from the crystal at rev-vdW-DF2's lattice (a = 2.711, c = 4.276 Å), and is 6.4 Å thick, with its lowest 50% of atoms held. In rev-vdW-DF2's tests of this slab with Cl, CO and an adatom, a finer k-mesh than the energies' moved an energy of adsorption by up to 0.01 eV (0.5%), a wider cell (where the site was the same) by 0.01 eV (0.6%), and more held layers by 0.07 eV (3.3%), where the percentages are of those energies' mean size.", "method": "Plane-wave PAW DFT in our DFT code. rev-vdW-DF2 made the structures and vibrations, from starts that learned potentials proposed, and r²SCAN+rVV10, optB88-vdW and RPBE are single points on those structures. optB88-vdW is close kin to rev-vdW-DF2, so their agreement shows little. RPBE has no dispersion, so it binds large fragments too weakly, to the slab and to each other. A star marks what is adsorbed. Energies are electronic, with no zero-point energy unless they say so. PET-MAD ran with D3 dispersion. The slab is Ru64, with its lowest 32 atoms held, in a cell of 1.02 nm² by 22.5 Å, with a dipole correction. Its k-mesh is 2×2 shifted for structures and 3×3 shifted for energies, which are extrapolated from a Gaussian smearing of 0.2 eV. Each energy had a search for lower electronic states. rev-vdW-DF2's also tested for a magnet, and the other methods have spin only where it found one. In a bond or a structure the slab's atoms are marked (s) and the layer's (l), and z is from the slab's highest atom under the layer alone. Atoms count as bonded within 1.22 times the sum of their covalent radii plus 0.1 Å, and hollows of different stacking aren't told apart. Wavenumbers are with the slab held still, so by the reduced mass the stretch of a bond to one of its atoms is too low, by up to about half where that atom is much the lighter. The layer is held still too, so the stretch of a heavy atom's bond to one of its light atoms can be several times too low. The layer's copies are spectators, and whatever the equation names is added to them. Every structure has that same count, which stay whole on the slab but are arranged anew, and its energy is taken against the layer alone, as its own search arranged it, which needn't be the lowest way. What is added can squeeze the spectators into the rest of a small cell, which can cost more than on a wide face at this coverage. Only a metal atom that is added, bare or in a complex, may bond to spectators, and not if one of its ligands is their like. Any other bond to one counts as another species, and so as another step. Whether such a layer would form, or last at a process's temperature, isn't tested here.", "the_layer_alone_in_rev-vdW-DF2": {"copies_by_their_bonds": {"F to 3 Ru": 6, "F to 1 Ru": 4}}, "known_errors": ["Against 9 binding energies of H, O and small molecules on Ru, Rh and Ir, derived from measurements, the mean absolute error was 0.33 eV (29% of the mean size) in rev-vdW-DF2, 0.49 (43%) in r²SCAN+rVV10, 0.33 (29%) in optB88-vdW and 0.29 (25%) in RPBE. In rev-vdW-DF2, all of them were too strong. RPBE's error is mostly that of NH₃ and two alkanes, which it binds too weakly or not at all. In rev-vdW-DF2, 7 differences between them of over 0.2 eV (0.61 on average) were 25% off, and 100% had the right sign. So rev-vdW-DF2 missed our pass mark (0.2 eV and 25%, with differences under 50% off and 85% right in sign). Trends between faces are barely tested. No measured case had a halogen, a precursor or a large ligand, or was on Mo or a compound.", "That check is of clean faces. Among spectators only two values were checked, water's binding among O on Ru and CO's barrier to burning among O on Rh (with 0.44 of a layer, against the measured 0.5), and the mean absolute error was 0.18 eV (20% of the mean size) in rev-vdW-DF2, 0.33 (37%) in r²SCAN+rVV10, 0.18 (21%) in optB88-vdW and 0.27 (30%) in RPBE. These are too few for a pass.", "A lower arrangement may exist. A fragment that is no step's reactant has seldom had such a start.", "Of 161 random states and tops on covered faces, a search twice as long from another seed found one lower by over 0.1 eV for 29 (18%), by 1.12 eV at most, and only a higher one for 25. It found one for 1 of the 2 that had none.", "In 14 random cases with no spin in the narrower cells, VASP's r²SCAN+rVV10 gave the saddles' heights over their two ends within 0.008 eV of this program's on average (1.0% of their mean size), and 0.04 eV at worst."], "search": "The learned potential PET-MAD relaxed 56 starts, and then 32 changes to the lowest. Another learned potential relaxed the lowest again. DFT relaxed 5 of the proposed structures.", "reaction": "F(g) → F*", "its_energy_eV": {"covered": {"rev-vdW-DF2": -3.74, "r²SCAN+rVV10": -3.65, "optB88-vdW": -3.73, "RPBE": -3.11, "range": "0.63 eV, 18% of their mean size (0.09 eV without RPBE)", "signs": "agree"}, "clean": {"rev-vdW-DF2": -4.28, "r²SCAN+rVV10": -4.22, "optB88-vdW": -4.25, "RPBE": -3.74}}, "rise_from_the_clean_face_eV": {"rev-vdW-DF2": 0.54, "r²SCAN+rVV10": 0.57, "optB88-vdW": 0.52, "RPBE": 0.63, "range": "0.11 eV, 19% of their mean size (0.05 eV without RPBE)", "signs": "agree"}, "in_rev-vdW-DF2": {"bonded": "F to 1 Ru", "bonded_on_the_clean_face": "F to 3 Ru", "bonds_to_the_slab_Å": {"F1–Ru(s)": [1.91]}, "bader_charge_e": -0.54, "work_function_eV": {"the_layer_alone": 7.27, "with_it": 7.4}, "wavenumbers_cm-1": "116 123 532", "to_the_nearest_spectators_Å": ["F1–F(l) 3.09", "F1–F(l) 3.09", "F1–F(l) 3.13"], "structure_Å": "F1 0.00 0.00 1.88; Ru(s) 0.01 0.01 -0.03; F(l) -2.62 1.61 1.60; F(l) 2.62 1.61 1.59; F(l) -2.66 -1.60 1.47"}, "run_times": ["a search for a fragment's layers with the learned potential PET-MAD (88 atoms): 1,569 s on 16 vCPUs (AMD EPYC).", "anneals by molecular dynamics, and relaxations with a learned potential, and not DFT (74 atoms): 100 s on one shared H100.", "relaxations with a learned potential, and not DFT, 2 runs (74 to 75 atoms): 1 to 2 s each on one shared H100.", "rev-vdW-DF2 relaxation of a slab in our DFT code, 9 runs (74 to 75 atoms): 46 to 240 s each on 16 vCPUs (AMD EPYC, Intel Xeon).", "rev-vdW-DF2 single point on a slab in our DFT code, with a search for lower electronic states, 4 runs (74 to 75 atoms): 87 to 464 s each on 16 vCPUs (AMD EPYC, Intel Xeon).", "a search for a fragment's poses with the learned potential PET-MAD (65 atoms): 40 s on 16 vCPUs (AMD EPYC).", "a search for a fragment's poses among spectators with the learned potential PET-MAD (75 atoms): 174 s on 16 vCPUs (Intel Xeon).", "r²SCAN+rVV10 single point on a slab in our DFT code, with a search for lower electronic states, 2 runs (74 to 75 atoms): 110 to 213 s each on 16 vCPUs (AMD EPYC).", "optB88-vdW single point on a slab in our DFT code, with a search for lower electronic states, 2 runs (74 to 75 atoms): 39 to 130 s each on 16 vCPUs (AMD EPYC, Intel Xeon).", "RPBE single point on a slab in our DFT code, with a search for lower electronic states, 2 runs (74 to 75 atoms): 26 to 46 s each on 16 vCPUs (AMD EPYC, Intel Xeon).", "rev-vdW-DF2 force constants of an adsorbate by finite differences in our DFT code (75 atoms): 211 s on 16 vCPUs (Intel Xeon)."]}